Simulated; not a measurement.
{"formula": "Sc2PtAu", "space_group": "Fm-3m", "property": "optical response and colour of a metal", "method": {"name": "r²SCAN", "program": "dft", "known_error": "In our tests on 21 metals, its reflectance near 633 nm missed the measured one by 4 percentage points in the median, but by 19 to 28 in copper, TiN and AuAl₂, and in an earlier test by 38 in VN."}, "notes": ["The spectrum is that of independent particles, without local fields or spin–orbit coupling. The free electrons' damping isn't calculated, but taken as 0.1 eV. The transitions between bands are smeared by 0.1 eV, and their lifetimes, which would smooth peaks and dips, are left out.", "A reflectance is a flat surface's at normal incidence, and the colour is that of its mirror reflection in daylight. They and ε are means over polarisations. The film is free-standing and has that mean ε, and the sunlight is AM1.5G. The sphere is far smaller than the wavelength, and a value for a range is a mean over photon energy. The dip is the lowest clear local minimum from 390 to 750 nm, and its place is only rough.", "r²SCAN puts the filled d bands of Au too high, so any transitions from them begin too low, in a true metal by some tenths of an eV.", "The lowest plasmon is taken as the first energy at which ε₁ rises through zero with an ε₂ under 2, or under 5 if that zero is sharp. The strongest peak of energy loss can lie far higher. Over 8 eV ε₁ often grazes zero, so the plasmon can be many eV wide, and another zero could have counted. Its energy hasn't been tested against measurement."], "caution": "The crystal's structure or ground state is in some doubt; see the notes after the results.", "values": {"unscreened_plasma_energy_of_free_electrons_eV": 6.17, "lowest_plasmon_eV": 11.85, "interband_onset_eV": null, "reflectance_percent": {"450 nm": 20, "550 nm": 36, "633 nm": 57, "650 nm": 60}, "permittivity_at_633_nm": {"ε1": -4.5, "ε2": 5.0}, "dip_in_reflectance": {"wavelength_nm": 470, "reflectance_percent": 19}, "interband_ε2": {"0.5 eV": 43, "0.75 eV": 14, "1 eV": 8.3, "1.25 eV": 5.5, "1.5 eV": 5.5, "2 eV": 4.4, "3 eV": 4.3, "5 eV": 14}, "plasmonic_quality_−ε1/ε2_at_633_nm": 0.89, "colour_CIELAB": {"L*": 68, "a*": 14, "b*": 28, "C*": 31}, "sunlight_absorbed_by_an_opaque_piece_percent": 37, "daylight_through_a_10_nm_film_percent": 64, "absorption_of_a_small_sphere_in_water_um2_per_um3": {"400 to 700 nm": 30, "700 to 1350 nm": 6.3}, "mean_interband_ε2_from_800_to_2500_nm": 12}, "structure": {"cell": {"a": 6.666}, "sites": [["Sc", "8c", 0.25, 0.25, 0.25], ["Pt", "4a", 0, 0, 0], ["Au", "4b", 0.5, 0.5, 0.5]], "relaxed_in": "r²SCAN", "starting_structure": "a calculated one from the Alexandria database"}, "ground_state": {"method": "r²SCAN", "program": "dft", "energy_above_hull_meV_per_atom": 18, "magnetic_order": "none"}, "notes_on_the_results": {"notes": ["The mean ε₁ first rises through zero at 2.38 eV, but with an ε₂ of 3.8 that is too damped to count as a plasmon. With such a loss a zero counts only if its width is under a fifth of its energy, and this one's width is 0.73 eV. The lowest zero that is sharp, or has little loss, is the plasmon at 11.85 eV.", "Up to 8 eV, the mean ε₂ of the transitions between bands has a local peak of 14 at 5.1 eV. It is already over 1 at 0.3 eV, the lowest energy that is looked at, so no onset is given. A clear window, in which it stays under 1 just above the plasmon, is looked for only where the plasmon lies under 5 eV.", "Between 0.5 and 5 eV, a small sphere of it in water absorbs with its most prominent peak at 2.15 eV, where its cross-section for each volume is 49 μm² per μm³ and ε is −2.4 + 4.4i. The sphere's plasmon needs ε₁ near −3.5 and a small ε₂.", "The remaining notes are on the crystal's structure and ground state.", "Another structure of this formula, one built by analogy with a form of Er₂PtAu, in space group Pmc2_1, lies 10 meV per atom below the crystal."]}, "run_times": {"this_property": ["r²SCAN single point with independent-particle optics (4 atoms, 9×9×9 k-mesh, 69 bands, k·p interpolation between the k-points): 31 s on 4 vCPUs (Intel Xeon)."]}}